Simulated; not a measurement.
{"formula": "Sr3Te4O11", "space_group": "P-1", "property": "Seebeck coefficient against doping and temperature", "of": {"carriers": "holes"}, "method": {"name": "Boltzmann equation at a constant relaxation time, on HSE06's bands with spin–orbit coupling, as our own script fitted them to its levels and r²SCAN's", "program": "The DFT code and BoltzTraP2 26.3.1", "known_error": "In our only tests with gaps over 1 eV in r²SCAN, on three oxides and TiCoSb, whose gaps reach 2.2 eV, it fell short of all 14 measured coefficients, typically by a third. Our checks add no k-points between the lines that a note describes, so a value can occasionally be off by several times what they show, above all where many bands cross near an edge, as in a supercell."}, "notes": ["Each mass is that of one parabolic band with as many holes and the same conductivity or Seebeck coefficient.", "The values without an axis are for grains of all orientations side by side. In so low a symmetry the axes are the conductivity's principal ones, which are found anew at each doping and temperature.", "While one sign of carrier conducts, the coefficient depends on how the relaxation time changes with energy, and not on its length. The second set of values has scattering in proportion to the density of states, which in doped crystals missed measurements by more, nearly always falling short, and sometimes had the wrong sign.", "The highest power factor is sought among the dopings of 10¹⁷ to 10²¹ per cm³ that give the coefficient the carriers' own sign, and leave the Fermi level within 0.5 eV of the gap.", "Doping only moves the Fermi level in the static crystal's bands, which is crude at 10²¹ per cm³. Phonon drag and polarons are left out, and whether the crystal can be so doped or so heated isn't calculated.", "The remaining notes are on the crystal's structure and ground state.", "A measured crystal that otherwise matches it is reported with a distortion to a lower symmetry, which the calculated one lacks.", "The gap in r²SCAN is typically 20 to 30% too narrow, by our tests."], "values": {"net_doping_per_cm3": [1e+18, 1e+19, 1e+20, 1e+21], "seebeck_coefficient_microvolt_per_K": {"300 K": [706, 508, 311, 126], "600 K": [757, 558, 360, 158], "900 K": [768, 569, 370, 164]}, "seebeck_coefficient_with_scattering_by_density_of_states_microvolt_per_K": {"300 K": [664, 466, 272, 112], "600 K": [750, 552, 354, 162], "900 K": [770, 572, 373, 171]}, "seebeck_coefficient_by_axis_microvolt_per_K": {"best conducting": {"300 K": [713, 515, 319, 135], "600 K": [764, 566, 367, 165], "900 K": [772, 574, 375, 168]}, "second": {"300 K": [686, 487, 290, 99], "600 K": [731, 533, 334, 129], "900 K": [747, 548, 349, 142]}, "third": {"300 K": [684, 486, 288, 88], "600 K": [721, 522, 323, 114], "900 K": [739, 541, 341, 134]}}, "conductivity_over_relaxation_time_1e18_per_ohm_m_s": {"300 K": [0.0058, 0.058, 0.56, 4.5], "600 K": [0.0038, 0.038, 0.38, 3.3], "900 K": [0.0029, 0.029, 0.29, 2.6]}, "conductivity_over_relaxation_time_by_axis_1e18_per_ohm_m_s": {"best conducting": {"300 K": [0.013, 0.13, 1.3, 10], "600 K": [0.0092, 0.091, 0.91, 8.2], "900 K": [0.0072, 0.072, 0.71, 6.5]}, "second": {"300 K": [0.0029, 0.029, 0.27, 2.0], "600 K": [0.0015, 0.015, 0.15, 1.2], "900 K": [0.0011, 0.011, 0.1, 0.87]}, "third": {"300 K": [0.0015, 0.015, 0.15, 1.0], "600 K": [0.00077, 0.0077, 0.075, 0.58], "900 K": [0.00051, 0.005, 0.049, 0.4]}}, "fermi_level_below_the_valence_band_top_eV": {"300 K": [-0.16, -0.1, -0.04, 0.04], "600 K": [-0.37, -0.25, -0.13, 0.0], "900 K": [-0.59, -0.41, -0.23, -0.04]}, "conductivity_mass_in_electron_masses": {"300 K": [4.8, 4.9, 5.0, 6.3], "600 K": [7.4, 7.4, 7.5, 8.5], "900 K": [9.6, 9.6, 9.7, 11]}, "seebeck_mass_in_electron_masses": {"300 K": [5.2, 5.2, 5.2, 4.8], "600 K": [3.8, 3.8, 3.8, 3.3], "900 K": [2.8, 2.8, 2.7, 2.3]}, "highest_power_factor_over_relaxation_time_1e10_W_per_m_K2_s": {"300 K": 8.1, "600 K": 8.8, "900 K": 7.3}, "doping_at_that_power_factor_per_cm3": {"300 K": 5e+20, "600 K": 7e+20, "900 K": 7e+20}, "seebeck_coefficient_at_that_power_factor_microvolt_per_K": {"300 K": 179, "600 K": 196, "900 K": 200}, "gap_of_these_bands_eV": 4.36}, "structure": {"cell": {"a": 7.538, "b": 9.309, "c": 9.587, "alpha": 97.95, "beta": 109.67, "gamma": 101.83}, "sites": [["Sr", "2i", 0.1367, 0.4201, 0.1778], ["Sr", "2i", 0.2956, 0.5413, 0.6155], ["Sr", "2i", 0.3093, 0.0316, 0.1189], ["Te", "2i", 0.0139, 0.7521, 0.2736], ["Te", "2i", 0.0769, 0.8592, 0.7005], ["Te", "2i", 0.4596, 0.196, 0.547], ["Te", "2i", 0.4966, 0.6899, 0.0393], ["O", "2i", 0.0084, 0.9363, 0.8595], ["O", "2i", 0.0261, 0.649, 0.0989], ["O", "2i", 0.0474, 0.605, 0.3857], ["O", "2i", 0.1679, 0.2853, 0.4055], ["O", "2i", 0.1989, 0.7254, 0.7984], ["O", "2i", 0.2976, 0.3592, 0.8088], ["O", "2i", 0.3085, 0.8617, 0.3331], ["O", "2i", 0.3968, 0.3185, 0.1101], ["O", "2i", 0.4296, 0.1014, 0.8945], ["O", "2i", 0.4396, 0.597, 0.3732], ["O", "2i", 0.4795, 0.8091, 0.6243]], "relaxed_in": "r²SCAN", "starting_structure": "a measured one from the Crystallography Open Database"}, "ground_state": {"method": "r²SCAN", "program": "dft", "energy_above_hull_meV_per_atom": 0, "magnetic_order": "none"}, "notes_on_the_results": {"notes": ["The bands are r²SCAN's, corrected by a fit to HSE06's own levels at 36 k-points. Near the edges the fit misses a point that is left out of it by about 3 meV, on average.", "The bands have a gap of 4.36 eV, against a gap of 3.60 eV in r²SCAN with spin–orbit coupling.", "Within 0.3 eV of their top, the valence bands have maxima at a point near k = (0.17, −0.48, 0.31) (2 valleys). Here k is in the reciprocal axes of the conventional cell. Valleys with a barrier of under 15 meV between them count as one. Where two bands cross, the interpolation can make the crossing look like a valley.", "The sums count the calculated bands' states within 1.2 eV of the band edges, with BoltzTraP2's limit on the Fermi function's argument (fd._FD_XMAX) set to 60. For the second set, our script finds the mean squared velocity at each energy in bins of 0.005 meV, on up to eight randomly shifted k-meshes.", "BoltzTraP2 interpolated the bands from 561 k-points that symmetry leaves distinct, and misses further points near the edges by about 1 meV. The crystal's lattice planes lie up to 8.9 Å apart, so each k-point near a band edge was put on a line of 12 across the zone, at right angles to those planes. As a check, the sums were repeated with lines of half as many, and with a Fourier series that is smoother from one line to the next, each time with other random shifts. That changes the given tables of Seebeck coefficients and conductivities by 3% or less, with a coefficient's size taken as at least 86 μV/K and at most 500.", "The remaining notes are on the crystal's structure and ground state.", "The crystal's relaxation began in space group P1 with 36 atoms in the primitive cell, and ended within 0.03 Å of the higher symmetry of space group P-1."]}, "run_times": {"this_property": ["r²SCAN+SOC single point with band energies, 7 runs (36 atoms, 18 k-points): from 47 s (bands at 6 k-points) to 2.3 min (bands at 44 k-points) on 16 vCPUs (AMD EPYC), summing to 12 min.", "Gaussian-process model of a hybrid's correction to the bands, 3 runs: 1 to 2 s each on 4 vCPUs (AMD EPYC), summing to 5 s.", "HSE06+SOC single point with band energies, 5 runs (36 atoms, 8 k-points, bands at 6 k-points, light settings): 5.3 to 16 min each on 32 vCPUs (Intel Xeon), summing to 43 min.", "r²SCAN+SOC single point with band energies, 8 runs (36 atoms, 18 k-points): from 3.1 min (bands at 48 k-points) to 5.7 min (bands at 49 k-points) on 16 vCPUs (Intel Xeon), summing to 32 min.", "BoltzTraP2, band interpolation and Boltzmann transport, 3 runs (36 atoms): from 20 s to 23 s (both of those: 22 bands, 561 irreducible k-points) on 4 vCPUs (AMD EPYC), summing to 64 s.", "BoltzTraP2, band interpolation and search for valleys (36 atoms, 22 bands, 179 irreducible k-points): 3 s on 4 vCPUs (AMD EPYC).", "Together these used 35 vCPU-hours."]}}